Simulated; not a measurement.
{"series": "Capture at the (+3/+2) level of interstitials in silicon", "what_changes": "the atom that is put in", "about": "These values are gathered from the members' own records, and the series may have further members that aren't given here. A pair of members is compared in the methods that have both. The methods disagree on it if two put it in opposite orders, each by more than any stated margin, and it's otherwise too close to tell if one is within that margin. Signs are counted likewise. A percentage is null where the mean size is within the margin. Agreement between methods doesn't show that they're right.", "quantities": [{"quantity": "the level above the valence band, in eV", "methods_and_checks": ["DFT, in supercells of 120 to 224 sites, with the screened hybrid HSE06, r²SCAN with 1/ε∞ of exact exchange (DD-r²SCAN), the middle-range hybrid HISS and plain r²SCAN. Each has its own band edges and its own curves, along the line between the two charges' minima. A small v is a vacancy. HSE06's levels passed their lab check, missing 55 measured ones, mostly in Si, Ge and GaN, by 0.13 eV on average (10% of the gap), while HISS's and r²SCAN's failed it. HSE06's differences within a host missed by 0.14 eV, nearly their own mean size, its only three in oxides were about 0.4 eV too shallow, and no gate oxide or silicon nitride was checked."], "members": [{"member": "Sc_i", "note": "It's outside the gap in r²SCAN.", "DD-r²SCAN": 0.07, "HISS": 0.24, "r²SCAN": -0.1}, {"member": "Y_i", "note": "It's outside the gap in r²SCAN.", "HSE06": 0.26, "DD-r²SCAN": 0.21, "HISS": 0.46, "r²SCAN": 0.0}]}, {"quantity": "the mean of the two charges' relaxation energies, in eV", "methods_and_checks": ["DFT, in supercells of 120 to 224 sites, with the screened hybrid HSE06, r²SCAN with 1/ε∞ of exact exchange (DD-r²SCAN), the middle-range hybrid HISS and plain r²SCAN. Each has its own band edges and its own curves, along the line between the two charges' minima. A small v is a vacancy. These missed their lab check: 20 in HSE06, mostly in GaN, were too large by 0.17 eV on average (53% of their mean), as an offset and not a factor, though changes within a host were good to 28%."], "members": [{"member": "Sc_i", "HSE06": 0.06, "DD-r²SCAN": 0.06, "HISS": 0.06, "r²SCAN": 0.05}, {"member": "Y_i", "HSE06": 0.07, "DD-r²SCAN": 0.07, "HISS": 0.07, "r²SCAN": 0.06}], "agreement": {"margin": 0.03, "all methods": {"on_each_member's_sign": {"agree": 2, "disagree": 0}, "on_each_pair's_order": {"agree": 0, "disagree": 0, "too_close_to_tell": 1}}, "DD-r²SCAN against HSE06": {"on_each_member's_sign": {"agree": 2, "disagree": 0}, "on_each_pair's_order": {"agree": 0, "disagree": 0, "too_close_to_tell": 1}, "mean_difference": 0.0, "mean_absolute_difference_as_percent_of_the_mean_size": 0.0, "mean_absolute_difference_in_changes_between_members_as_percent_of_their_mean_size": null}, "HISS against HSE06": {"on_each_member's_sign": {"agree": 2, "disagree": 0}, "on_each_pair's_order": {"agree": 0, "disagree": 0, "too_close_to_tell": 1}, "mean_difference": 0.0, "mean_absolute_difference_as_percent_of_the_mean_size": 0.0, "mean_absolute_difference_in_changes_between_members_as_percent_of_their_mean_size": null}, "r²SCAN against HSE06": {"on_each_member's_sign": {"agree": 2, "disagree": 0}, "on_each_pair's_order": {"agree": 0, "disagree": 0, "too_close_to_tell": 1}, "mean_difference": -0.01, "mean_absolute_difference_as_percent_of_the_mean_size": 15.4, "mean_absolute_difference_in_changes_between_members_as_percent_of_their_mean_size": null}}}, {"quantity": "the classical barrier to capturing a hole, in eV, where the level is in the gap and the curves give one under 2.5", "methods_and_checks": ["DFT, in supercells of 120 to 224 sites, with the screened hybrid HSE06, r²SCAN with 1/ε∞ of exact exchange (DD-r²SCAN), the middle-range hybrid HISS and plain r²SCAN. Each has its own band edges and its own curves, along the line between the two charges' minima. A small v is a vacancy. These missed their lab check: half of 16 in HSE06 were 0.12 to 2.3 eV where the measured activation energy is under 0.09, so a high one doesn't show that the real capture is slow."], "members": [{"member": "Sc_i", "HSE06": 0.01, "DD-r²SCAN": 0.0}, {"member": "Y_i", "DD-r²SCAN": 0.06}]}]}